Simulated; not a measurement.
{"subject": "Segregation of O as an interstitial to the coincidence interface of B20 CoSi(001) with two sheets of graphene", "series": ["Guests as interstitials at the coincidence interface of B20 CoSi(001) with two sheets of graphene, in which the guest changes", "O as an interstitial at the interfaces of CoSi (B20), in which the other material or the faces that meet changes"], "method": "Plane-wave PAW r²SCAN+rVV10, at a cutoff of 540 eV, with no spin–orbit coupling, zero-point energy or entropy. The periodic cell has 156 sites and one guest for every 0.77 nm² of the interface, 8.7 Å from its images. Its size is fixed, and its second interface, whose atoms are held, is 14.8 Å away across the CoSi. The learned potential PET-MAD proposed forms at the interface from 66 starts. r²SCAN+rVV10 relaxed 10 of those forms, mostly the likeliest to be lowest. The perfect crystal, in a cell of 128 sites, was searched likewise. Throughout, the perfect crystal included, the guest is an added atom. It may prefer another sort of site, which isn't compared here. A guest beside a vacancy wasn't tried, and a large one may lie lower there. Nor was it tried on the sites of the C or inside that, where it may lie lower. Relaxations ran to 0.015 eV/Å, looser than the program's default, on 5 k-points with a Gaussian smearing of 0.25 eV. Each energy is a single point on 34 k-points, at a smearing of 0.15 eV, with a search for lower electronic states, extrapolated to no smearing. In those the program solves a few k-points and interpolates to the rest, which isn't its default, and the search's trials take a coarser mesh. The other cells' meshes are about as dense. The other methods are such single points on r²SCAN+rVV10's lowest structures, scaled to their own volume of CoSi: rev-vdW-DF2 (510 eV, lengths × 1.0103) and RPBE+D4 (510 eV, lengths × 0.9977). Neighbours are an element's atoms up to 1.25 times as far as its nearest. A segregation energy is a form's energy less that of the guest's lowest form in the perfect crystal, so a negative one means that the interface binds it. Whether the guest would dissolve or precipitate isn't tested.", "known_errors": "In our tests on 6 cases at interfaces, twice the area moved the lowest segregation energy by 0.04 eV on average (8% of the mean size, and at most 0.11 eV), and the change in the work of separation by 0.07 eV on average (8% of the mean size, and at most 0.18 eV). Harder searches on other potentials found a form over 0.05 eV lower, in the bulk or at the interface, in none of 20 random cases, and on the faces in 4 of 20. None of those tests had a compound wire or SiO2. An added guest in a conducting compound has many forms. ", "lab_check": "Too few measurements could be compared to pass or fail our segregation energies at interfaces. Against the only one, a loosely measured enthalpy at Al's interface with Al₂O₃, r²SCAN bound the guest too weakly, by 57% of the measured size.", "clean_interface": {"method": "r²SCAN+rVV10", "surface_cells_of_wire_and_partner": [4, 15], "angle_between_their_shortest_lattice_vectors_deg": 15.0, "wire_strain_percent": 0, "partner_principal_strains_percent": [0.8, -3.0], "wire_thickness_A": 14.8, "partner_thickness_A": 6.5, "wire_atoms_in_a_full_layer": 16, "wire_atoms_added_at_the_interface": 0, "wires_outer_layers": [{"atoms": 16, "spacing_from_the_partners_first_layer_A": 3.54}], "pairs_across_the_interface": {"Co-C": {"shortest_A": 3.15}, "Si-C": {"shortest_A": 3.19}}, "work_of_separation_J_m2": 0.43, "work_of_parting_one_layer_within_the_wire_J_m2": 3.85, "doubts": ["Some of these results are doubtful; see the notes after them."], "found_by": "learned potentials' searches over translations and the number of the wire's formula units, with the lowest forms relaxed in r²SCAN+rVV10. The orientation and termination were chosen, and the interface was kept sharp.", "notes_on_the_results": {"doubts": ["It has an electronic state 0.74 eV a cell below the one in which it was relaxed."]}}, "doubts": ["Some of these results are doubtful; see the notes after them."], "in_the_perfect_crystal": [{"form": "interstitial", "r²SCAN+rVV10": {"nearest_site_of_the_clean_cell_A": 1.38, "guest_to_neighbours_A": {"Si": [1.7, 1.72], "Co": [1.83, 1.86]}, "guest_Voronoi_volume_A3": 7.9, "largest_move_of_the_host_A": 0.35, "guest_Bader_charge_e": -1.62}}], "at_the_interface": [{"form": "interstitial, 0.7 Å from the plane", "such_places_per_nm2": 1.31, "r²SCAN+rVV10": {"nearest_site_of_the_clean_cell_A": 1.69, "guest_to_neighbours_A": {"Si": [1.73, 1.81], "Co": [1.93]}, "guest_Voronoi_volume_A3": 12.4, "largest_move_of_the_host_A": 0.27, "guest_Bader_charge_e": -1.58, "segregation_energy_eV": -3.77}}, {"form": "interstitial, 0.7 Å from the plane", "such_places_per_nm2": 1.31, "r²SCAN+rVV10": {"nearest_site_of_the_clean_cell_A": 1.69, "guest_to_neighbours_A": {"Si": [1.73, 1.81], "Co": [1.93]}, "guest_Voronoi_volume_A3": 12.2, "largest_move_of_the_host_A": 0.21, "guest_Bader_charge_e": -1.59, "segregation_energy_eV": -3.76}}, {"form": "interstitial, 0.7 Å from the plane", "such_places_per_nm2": 1.31, "r²SCAN+rVV10": {"nearest_site_of_the_clean_cell_A": 1.72, "guest_to_neighbours_A": {"Si": [1.73, 1.81], "Co": [1.92]}, "guest_Voronoi_volume_A3": 12.5, "largest_move_of_the_host_A": 0.24, "guest_Bader_charge_e": -1.58, "segregation_energy_eV": -3.76}}, {"form": "interstitial, 0.7 Å from the plane", "such_places_per_nm2": 1.31, "r²SCAN+rVV10": {"nearest_site_of_the_clean_cell_A": 1.72, "guest_to_neighbours_A": {"Si": [1.73, 1.81], "Co": [1.93]}, "guest_Voronoi_volume_A3": 12.5, "largest_move_of_the_host_A": 0.23, "guest_Bader_charge_e": -1.58, "segregation_energy_eV": -3.75}}, {"form": "interstitial, 0.9 Å from the plane", "such_places_per_nm2": 1.31, "r²SCAN+rVV10": {"nearest_site_of_the_clean_cell_A": 1.6, "guest_to_neighbours_A": {"Si": [1.72, 1.79], "Co": [1.92]}, "guest_Voronoi_volume_A3": 12.5, "largest_move_of_the_host_A": 0.22, "guest_Bader_charge_e": -1.61, "segregation_energy_eV": -3.62}}, {"form": "interstitial, 0.9 Å from the plane", "such_places_per_nm2": 1.31, "r²SCAN+rVV10": {"nearest_site_of_the_clean_cell_A": 1.59, "guest_to_neighbours_A": {"Si": [1.72, 1.78], "Co": [1.93]}, "guest_Voronoi_volume_A3": 12.2, "largest_move_of_the_host_A": 0.21, "guest_Bader_charge_e": -1.61, "segregation_energy_eV": -3.61}}], "lowest_form": {"segregation_energy_eV": {"r²SCAN+rVV10": -3.77, "rev-vdW-DF2": -3.44, "RPBE+D4": -4.04}, "agreement": "The methods agree on the sign. In r²SCAN+rVV10, rev-vdW-DF2 and RPBE+D4 the interface binds the guest. They span 0.60 eV, or 15% of the largest."}, "cohesion": {"method": "The cell is parted between its two materials by 13 Å of vacuum, with a dipole correction, and relaxed. The change in the work of separation is the guest's energy on the faces less that in its lowest form at the interface (Rice and Wang's measure), so a positive one strengthens it and a negative one embrittles it. This is ideal brittle parting, with no plasticity, and it matters only as far as the guest gathers there. r²SCAN+rVV10 relaxed 5 of the potential's forms on the faces. The two materials stay joined at the cell's second interface.", "lab_check": "This sort missed its lab check, of the sign of a guest's effect on adhesion. With the guest in the lowest form that counted on either face, r²SCAN (in some cases r²SCAN+rVV10) had the right sign in 12 of 13 cases where it lowers a measured adhesion, and in 6 of 11 where it raises one (3 of 11 before we found values on oxides' faces unsound, and stopped counting them). With the guest kept on the wire's face those were 9 of 13 and 9 of 11. Most of the measurements are loose, and a bare face can be far more reactive than a real one.", "doubts": ["Some of these results are doubtful; see the notes after them."], "with_the_guest_on_the_face_of_the_wire": {"form": "added, 1.0 Å beyond the outermost plane of the face of CoSi", "r²SCAN+rVV10": {"guest_to_neighbours_A": {"Si": [1.73, 1.83], "Co": [2.0]}, "largest_move_of_the_host_A": 0.32, "guest_Bader_charge_e": -1.57, "change_in_work_function_eV": 0.14, "segregation_energy_eV": -4.07}, "change_in_work_of_separation_eV_per_guest": {"r²SCAN+rVV10": -0.29, "rev-vdW-DF2": -0.27, "RPBE+D4": -0.32}, "at_this_coverage": {"r²SCAN+rVV10": {"J_m2": -0.06, "percent_of_the_clean_work": -14.1}}, "agreement": "The methods agree on the sign. In r²SCAN+rVV10, rev-vdW-DF2 and RPBE+D4 it lowers the work of separation of the interface. They span 0.05 eV, or 16% of the largest."}, "with_the_guest_on_the_face_of_the_other_material": {"form": "added, 1.7 Å beyond the outermost plane of the face of C", "r²SCAN+rVV10": {"guest_to_neighbours_A": {"C": [1.45, 1.45]}, "largest_move_of_the_host_A": 0.46, "guest_Bader_charge_e": -0.84, "change_in_work_function_eV": 0.57, "segregation_energy_eV": 0.06}, "change_in_work_of_separation_eV_per_guest": {"r²SCAN+rVV10": 3.83, "rev-vdW-DF2": 3.56, "RPBE+D4": 3.57}, "at_this_coverage": {"r²SCAN+rVV10": {"J_m2": 0.8, "percent_of_the_clean_work": 186.4}}, "agreement": "The methods agree on the sign. In r²SCAN+rVV10, rev-vdW-DF2 and RPBE+D4 it raises the work of this parting, which isn't the easiest. They span 0.27 eV, or 7% of the largest."}, "notes_on_the_results": {"doubts": ["In r²SCAN+rVV10 and RPBE+D4, on the faces, the cell without the guest is magnetic, which may be an artefact."]}}, "structure": {"about": "The lowest form at the interface, relaxed in r²SCAN+rVV10, in Å, from the guest outwards. The interface is normal to z.", "cell": [[8.749, 0.0, 0.0], [0.0, 8.749, 0.0], [1.906, 1.47, 21.306]], "atoms": "O 0.00 0.00 0.00; Si 0.44 -1.40 -0.91; Si -0.91 0.81 -1.34; Co 1.40 0.98 -0.88; C 0.04 0.65 2.51; C 0.43 -0.71 2.49; Co -1.79 -1.38 -1.79; C -1.32 1.05 2.45; C -0.55 -1.68 2.43; Co 0.38 -0.38 -2.98; C 1.01 1.63 2.43; C 1.78 -1.10 2.42; Si 0.50 3.08 -0.89; C -1.90 -1.29 2.38; C -2.29 0.07 2.39; Co -3.12 0.80 -0.95; Co 2.61 -1.32 -1.72; C 2.37 1.23 2.36; C 2.76 -0.12 2.36; Si 1.27 1.76 -3.01; C -1.71 2.40 2.39; Co -1.71 2.98 -1.69; Co 1.29 -3.50 -0.90; C -0.15 -3.04 2.36; C 0.62 2.98 2.38; Si -0.91 -3.51 -1.47; Si 3.49 0.92 -1.57; C 2.18 -2.45 2.35; C -0.74 3.38 2.37; Si 1.28 -2.64 -3.03; Si -1.73 -0.44 -3.84; Si -3.92 -1.39 -0.93; C 1.20 -3.43 2.33; C -2.88 -2.26 2.33; C -3.65 0.46 2.33; Co -0.85 1.78 -3.90; Co 2.65 3.08 -1.75; C 3.35 2.21 2.32; Si -3.09 1.71 -3.03; Si 2.62 -0.44 -3.83; C 4.12 -0.52 2.33; Co -0.85 -2.61 -3.89; C -3.07 2.79 2.35; C -1.13 -4.02 2.34; Co -3.09 -3.58 -0.93; C 1.60 3.96 2.33; C -2.48 -3.62 2.31; Si -3.89 2.99 -0.92; Co 0.40 3.97 -3.01; C -4.05 1.82 2.33; Co -3.99 -0.43 -3.03; C 3.53 -2.85 2.32; Si -3.11 -2.67 -3.04; Si 3.47 -3.46 -1.51; C 2.95 3.56 2.31; Si 0.44 -1.27 -5.21; Co 1.31 0.87 -5.15; C 4.51 -1.87 2.32; Co 3.52 1.79 -3.90; C 0.48 -0.75 5.63; C -0.88 -0.35 5.63; Si -1.74 3.91 -3.81; C 1.46 0.23 5.60; C -1.27 1.00 5.62; Co 3.51 -2.59 -3.90; C -3.46 4.15 2.31; C 1.06 1.59 5.59; C -0.29 1.98 5.60; C 0.88 -2.10 5.62; Co -3.06 0.87 -5.18; Si 0.44 3.11 -5.22; C -1.85 -1.33 5.65; Si 2.64 3.93 -3.84; Si -0.92 0.92 -6.02; C 3.93 -4.20 2.31; C 2.81 -0.16 5.61; Co -3.98 3.94 -3.02; C -2.62 1.40 5.63; Co 1.31 -3.50 -5.17; C -1.46 -2.68 5.63; C -0.10 -3.08 5.62; Co -1.79 -1.32 -6.07; C 2.04 2.56 5.61; C 2.23 -2.50 5.61; C -0.69 3.34 5.60; C -3.21 -0.93 5.66; C 3.21 -1.52 5.61; Si -3.93 -1.28 -5.22; C -3.60 0.42 5.64; Co 2.58 -1.32 -6.07; C 3.79 0.82 5.62; C 3.39 2.17 5.62; Co -3.06 -3.51 -5.17; C -3.02 2.75 5.64; Si 3.45 0.91 -6.02; Si -0.92 -3.46 -6.02; Co -1.79 3.06 -6.08; C 1.65 3.92 5.62; C -2.04 3.73 5.62; C 0.29 4.31 5.61; C -2.44 -3.66 5.61; Si -3.92 3.10 -5.22; Co 2.58 3.05 -6.07; C 2.62 -3.85 5.61; Co 0.40 -0.40 -7.35; C 4.56 -1.91 5.62; C -3.79 -3.27 5.61; Si 1.27 1.73 -7.40; Si 3.45 -3.46 -6.03; C 4.37 3.15 5.63; Si 1.27 -2.64 -7.40; Si -3.11 1.73 -7.40; C 3.98 4.50 5.61; Co -3.98 -0.41 -7.35; Si -1.74 -0.45 -8.20; Si -3.11 -2.64 -7.40; Co -0.87 1.78 -8.25; Si 2.63 -0.45 -8.20; Co -0.87 -2.59 -8.25; Co 0.40 -4.78 -7.35; Si 0.18 1.13 8.82; Co 0.99 -1.07 8.81; Co 3.50 1.78 -8.25; Co 3.50 -2.59 -8.25; Si 0.18 -3.25 8.81; Co 1.00 3.31 8.82; Co -3.38 -1.08 8.80; Si -1.20 -1.14 9.39; Co -3.98 -4.78 -7.35; Co 1.33 0.87 -9.53; Si -1.74 -4.82 -8.20; Si 0.45 -1.28 -9.58; Si 2.63 -4.82 -8.21; Co -2.03 1.08 9.62; Co 2.34 1.08 9.62; Si 3.18 -1.14 9.39; Si 4.56 1.11 8.81; Co -3.38 3.28 8.81; Si -1.19 3.23 9.40; Co -3.05 0.87 -9.53; Si 0.45 3.10 -9.59; Co 1.33 -3.50 -9.54; Co -2.03 -3.30 9.62; Co 2.35 -3.29 9.62; Si 3.18 3.23 9.40; Si -3.93 -1.28 -9.59; Si 4.56 -3.26 8.81; Si -0.91 0.93 -10.39; Co -3.05 -3.50 -9.54; Co -1.80 -1.30 -10.40; Co 2.58 -1.31 -10.40; Si -3.93 3.10 -9.59; Si -0.91 -3.44 -10.40; Co -1.80 3.08 -10.40; Co 2.58 3.07 -10.40; Si -5.29 0.93 -10.40; Si -5.29 -3.45 -10.40"}, "notes_on_the_results": {"doubts": ["r²SCAN gives CoSi moments here that are probably that functional's error, and which have moved its values at such interfaces by up to about 30%. So the other methods are the better guide.", "In r²SCAN+rVV10, in the perfect crystal, the final single point has forces of up to 0.46 eV/Å, so the form may lie somewhat lower.", "In r²SCAN+rVV10, at the interface, the final single point has forces of up to 0.36 eV/Å, so the form may lie somewhat lower.", "In r²SCAN+rVV10, at the interface, the cell without the guest is magnetic, which may be an artefact."]}, "run_times": ["r²SCAN+rVV10 stresses of the perfect crystal, for its lattice, in the DFT code (8 atoms): 21 s on 16 vCPUs (AMD EPYC).", "relaxations with the learned potential PET-MAD, which propose the guest's sites, 3 runs (128 to 156 atoms): 330 to 457 s each on 16 vCPUs (AMD EPYC).", "r²SCAN+rVV10 relaxation, 14 runs (128 to 157 atoms): 118 to 465 s each on 8 vCPUs (AMD EPYC).", "r²SCAN+rVV10 single point, with a search for lower electronic states, in the DFT code, 9 runs (128 to 157 atoms): 32 to 139 s each on one H200.", "rev-vdW-DF2 stresses of the perfect crystal, for its lattice, in the DFT code (8 atoms): 12 s on 16 vCPUs (AMD EPYC).", "rev-vdW-DF2 single point, with a search for lower electronic states, in the DFT code, 6 runs (128 to 157 atoms): 20 to 36 s each on one H200.", "RPBE+D4 stresses of the perfect crystal, for its lattice, in the DFT code (8 atoms): 8 s on 16 vCPUs (AMD EPYC).", "RPBE+D4 single point, with a search for lower electronic states, in the DFT code, 5 runs (129 to 157 atoms): 21 to 44 s each on one H200.", "RPBE+D4 single point, with a search for lower electronic states, in the DFT code, 2 runs (128 to 157 atoms): 25 to 28 s each on one H100.", "r²SCAN+rVV10 single point, with a search for lower electronic states, in the DFT code, 3 runs (156 to 157 atoms): 36 to 125 s each on one H100.", "rev-vdW-DF2 single point, with a search for lower electronic states, in the DFT code (157 atoms): 33 s on one H100.", "r²SCAN+rVV10 relaxation (156 atoms): 40 s on one H100.", "r²SCAN+rVV10 relaxation, 5 runs (156 to 157 atoms): 531 to 2,017 s each on 16 vCPUs (AMD EPYC, Intel Xeon).", "r²SCAN+rVV10 relaxation, 3 runs (156 to 157 atoms): 31 to 62 s each on one H200."]}